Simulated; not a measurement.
{"series": "Wet etching of SiH(NH₂)₂–NHSiH₃, with 3 further water molecules", "what_changes": "the etchant", "about": "These values are gathered from the members' own records, and the series may have further members that aren't given here. A pair of members is compared in the methods that have both. The methods disagree on it if two put it in opposite orders, each by more than any stated margin, and it's otherwise too close to tell if one is within that margin. Signs are counted likewise. A percentage is null where the mean size is within the margin. Agreement between methods doesn't show that they're right.", "quantities": [{"quantity": "the free-energy barrier at 25 °C, in kJ/mol, as the largest rise from the separate reactants, their complex or an intermediate", "methods_and_checks": ["Each cluster is a free molecule, whose name gives the bond that breaks after a dash, or as atoms 1 and 2 of its SMILES, and one step's rate isn't a film's etch rate. The functionals' values are def2-TZVPD single points by PySCF 2.15.1, in SMD water unless another continuum is named, on B3LYP-D4's structures, which a learned potential proposed, and with B3LYP-D4's vibrations. Any CCSD(T) is Psi4 1.11's DLPNO, with MP2's correction to the basis limit and ωB97M-V's solvation. The separate reactants are the cluster alone, and the etchant with its waters, each at 1 mol/L but for water, which is pure. Every method's barrier is along the path whose top is the lowest found by ωB97M-V, though it may start from a minimum beside that path, and every method's highest free energy is on that same path, which needn't be the lowest by the other methods. These calculations missed their check against measurements. ωB97M-V's barriers are 13 kJ/mol (17%) off on average for molecules in water, and order 49 of 53 clearly different pairs rightly, but its differences are about as far off as the measured ones are large. Against films' etch rates it's 27 kJ/mol (30%) off for Si, Ge and their compounds, and 44 (54%) too low for metals' oxides. It orders only 24 of 35 clear pairs of films rightly, and wrongly makes nitride faster than silica in dilute HF, and Ge slower than Si in H₂O₂.", {"for": ["OH⁻", "H₃O⁺ (hydrolysis)"], "about": "Water's own path also runs in such a bath, so a barrier above water's doesn't mean that this etchant slows the step."}, {"for": ["HF with H₃O⁺"], "about": "The etchant's parts start together, and the cost of bringing them together from a dilute bath is left out."}]}, {"quantity": "the path's highest free energy above the separate reactants at 25 °C, in kJ/mol", "methods_and_checks": ["Each cluster is a free molecule, whose name gives the bond that breaks after a dash, or as atoms 1 and 2 of its SMILES, and one step's rate isn't a film's etch rate. The functionals' values are def2-TZVPD single points by PySCF 2.15.1, in SMD water unless another continuum is named, on B3LYP-D4's structures, which a learned potential proposed, and with B3LYP-D4's vibrations. Any CCSD(T) is Psi4 1.11's DLPNO, with MP2's correction to the basis limit and ωB97M-V's solvation. The separate reactants are the cluster alone, and the etchant with its waters, each at 1 mol/L but for water, which is pure. Every method's barrier is along the path whose top is the lowest found by ωB97M-V, though it may start from a minimum beside that path, and every method's highest free energy is on that same path, which needn't be the lowest by the other methods. These calculations missed their check against measurements. ωB97M-V's barriers are 13 kJ/mol (17%) off on average for molecules in water, and order 49 of 53 clearly different pairs rightly, but its differences are about as far off as the measured ones are large. Against films' etch rates it's 27 kJ/mol (30%) off for Si, Ge and their compounds, and 44 (54%) too low for metals' oxides. It orders only 24 of 35 clear pairs of films rightly, and wrongly makes nitride faster than silica in dilute HF, and Ge slower than Si in H₂O₂.", {"for": ["OH⁻", "H₃O⁺ (hydrolysis)"], "about": "Water's own path also runs in such a bath, so a barrier above water's doesn't mean that this etchant slows the step."}, {"for": ["HF with H₃O⁺"], "about": "The etchant's parts start together, and the cost of bringing them together from a dilute bath is left out."}], "members": [{"member": "water", "ωB97M-V": 74.8, "PBE0-D3(BJ)": 67.4, "r²SCAN-D4": 62.4, "LC-ωPBE-D3(BJ)": 70.8, "CCSD(T)": 83.1, "ωB97M-V in C-PCM": 78.2}, {"member": "OH⁻", "ωB97M-V": 56.6, "PBE0-D3(BJ)": 56.3, "r²SCAN-D4": 51.5, "LC-ωPBE-D3(BJ)": 60.1, "CCSD(T)": 58.9, "ωB97M-V in C-PCM": 55.2}, {"member": "H₃O⁺ (hydrolysis)", "ωB97M-V": 4.7, "PBE0-D3(BJ)": -0.6, "r²SCAN-D4": -0.9, "LC-ωPBE-D3(BJ)": -0.4, "CCSD(T)": 8.2, "ωB97M-V in C-PCM": 2.6}, {"member": "HF", "ωB97M-V": 15.4, "PBE0-D3(BJ)": 16.2, "r²SCAN-D4": 10.5, "LC-ωPBE-D3(BJ)": 12.4, "CCSD(T)": 19.4, "ωB97M-V in C-PCM": 22.1}, {"member": "F⁻", "ωB97M-V": 69.1, "PBE0-D3(BJ)": 71.8, "r²SCAN-D4": 61.3, "LC-ωPBE-D3(BJ)": 78.0, "CCSD(T)": 74.5, "ωB97M-V in C-PCM": 71.0}, {"member": "HF₂⁻", "ωB97M-V": 44.9, "PBE0-D3(BJ)": 43.8, "r²SCAN-D4": 35.6, "LC-ωPBE-D3(BJ)": 46.3, "CCSD(T)": 53.2, "ωB97M-V in C-PCM": 56.8}, {"member": "HF with H₃O⁺", "ωB97M-V": -19.7, "PBE0-D3(BJ)": -16.7, "r²SCAN-D4": -18.1, "LC-ωPBE-D3(BJ)": -19.4, "ωB97M-V in C-PCM": -22.5}, {"member": "H₃PO₄", "ωB97M-V": 4.2, "PBE0-D3(BJ)": -0.7, "r²SCAN-D4": -1.6, "LC-ωPBE-D3(BJ)": -0.9, "ωB97M-V in C-PCM": 9.1}], "agreement": {"margin": 4.0, "all methods": {"on_each_member's_sign": {"agree": 6, "disagree": 0, "too_close_to_tell": 2}, "on_each_pair's_order": {"agree": 25, "disagree": 1, "too_close_to_tell": 2}}, "PBE0-D3(BJ) against ωB97M-V": {"on_each_member's_sign": {"agree": 6, "disagree": 0, "too_close_to_tell": 2}, "on_each_pair's_order": {"agree": 26, "disagree": 1, "too_close_to_tell": 1}, "mean_difference": -1.56, "mean_absolute_difference_as_percent_of_the_mean_size": 8.8, "mean_absolute_difference_in_changes_between_members_as_percent_of_their_mean_size": 11.2}, "r²SCAN-D4 against ωB97M-V": {"on_each_member's_sign": {"agree": 6, "disagree": 0, "too_close_to_tell": 2}, "on_each_pair's_order": {"agree": 26, "disagree": 0, "too_close_to_tell": 2}, "mean_difference": -6.16, "mean_absolute_difference_as_percent_of_the_mean_size": 18.1, "mean_absolute_difference_in_changes_between_members_as_percent_of_their_mean_size": 11.0}, "LC-ωPBE-D3(BJ) against ωB97M-V": {"on_each_member's_sign": {"agree": 6, "disagree": 0, "too_close_to_tell": 2}, "on_each_pair's_order": {"agree": 26, "disagree": 1, "too_close_to_tell": 1}, "mean_difference": -0.387, "mean_absolute_difference_as_percent_of_the_mean_size": 10.8, "mean_absolute_difference_in_changes_between_members_as_percent_of_their_mean_size": 13.7}, "ωB97M-V in C-PCM against ωB97M-V": {"on_each_member's_sign": {"agree": 7, "disagree": 0, "too_close_to_tell": 1}, "on_each_pair's_order": {"agree": 26, "disagree": 0, "too_close_to_tell": 2}, "mean_difference": 2.81, "mean_absolute_difference_as_percent_of_the_mean_size": 12.1, "mean_absolute_difference_in_changes_between_members_as_percent_of_their_mean_size": 14.3}, "CCSD(T) against ωB97M-V": {"on_each_member's_sign": {"agree": 6, "disagree": 0}, "on_each_pair's_order": {"agree": 15, "disagree": 0}, "mean_difference": 5.3, "mean_absolute_difference_as_percent_of_the_mean_size": 12.0, "mean_absolute_difference_in_changes_between_members_as_percent_of_their_mean_size": 8.8}}}, {"quantity": "the free energy of the whole reaction with the neutral reagent, between separate molecules with no explicit water at 25 °C, in kJ/mol", "methods_and_checks": ["Each cluster is a free molecule, whose name gives the bond that breaks after a dash, or as atoms 1 and 2 of its SMILES, and one step's rate isn't a film's etch rate. The functionals' values are def2-TZVPD single points by PySCF 2.15.1, in SMD water unless another continuum is named, on B3LYP-D4's structures, which a learned potential proposed, and with B3LYP-D4's vibrations. Any CCSD(T) is Psi4 1.11's DLPNO, with MP2's correction to the basis limit and ωB97M-V's solvation. The separate reactants are the cluster alone, and the etchant with its waters, each at 1 mol/L but for water, which is pure.", "Against eight measured equilibria, ωB97M-V's net reactions are 28 kJ/mol (109%) too favourable for the four in which HF replaces a borate's OH, and 6 (47%) off on average for the rest.", {"for": ["HF"], "about": "Against the NBS tables (Wagman et al., J. Phys. Chem. Ref. Data 11, Suppl. 2, 1982), ωB97M-V in SMD hydrates a lone HF 14 kJ/mol (43%) too weakly, and a water 4 kJ/mol (16%) too strongly, which by itself makes the side with HF too high."}], "members": [{"member": "water", "ωB97M-V": -40.8, "PBE0-D3(BJ)": -37.3, "r²SCAN-D4": -42.8, "LC-ωPBE-D3(BJ)": -36.9, "CCSD(T)": -38.9, "ωB97M-V in C-PCM": -44.4}, {"member": "HF", "ωB97M-V": -83.6, "PBE0-D3(BJ)": -78.4, "r²SCAN-D4": -86.9, "LC-ωPBE-D3(BJ)": -79.2, "CCSD(T)": -81.4, "ωB97M-V in C-PCM": -84.4}, {"member": "H₃PO₄", "note": "The form of N[SiH](N)OP(=O)(O)O that is used has NH₃(Si) and O(P) in place of the named form's NH₂(Si) and OH(P), since none was found that is clearly lower by ωB97M-V.", "ωB97M-V": -59.0, "PBE0-D3(BJ)": -60.4, "r²SCAN-D4": -63.6, "LC-ωPBE-D3(BJ)": -62.2, "CCSD(T)": -58.7, "ωB97M-V in C-PCM": -51.5}], "agreement": {"margin": 4.0, "all methods": {"on_each_member's_sign": {"agree": 3, "disagree": 0}, "on_each_pair's_order": {"agree": 3, "disagree": 0}}, "PBE0-D3(BJ) against ωB97M-V": {"on_each_member's_sign": {"agree": 3, "disagree": 0}, "on_each_pair's_order": {"agree": 3, "disagree": 0}, "mean_difference": 2.43, "mean_absolute_difference_as_percent_of_the_mean_size": 5.5, "mean_absolute_difference_in_changes_between_members_as_percent_of_their_mean_size": 15.4}, "r²SCAN-D4 against ωB97M-V": {"on_each_member's_sign": {"agree": 3, "disagree": 0}, "on_each_pair's_order": {"agree": 3, "disagree": 0}, "mean_difference": -3.3, "mean_absolute_difference_as_percent_of_the_mean_size": 5.4, "mean_absolute_difference_in_changes_between_members_as_percent_of_their_mean_size": 6.1}, "LC-ωPBE-D3(BJ) against ωB97M-V": {"on_each_member's_sign": {"agree": 3, "disagree": 0}, "on_each_pair's_order": {"agree": 3, "disagree": 0}, "mean_difference": 1.7, "mean_absolute_difference_as_percent_of_the_mean_size": 6.3, "mean_absolute_difference_in_changes_between_members_as_percent_of_their_mean_size": 17.8}, "CCSD(T) against ωB97M-V": {"on_each_member's_sign": {"agree": 3, "disagree": 0}, "on_each_pair's_order": {"agree": 3, "disagree": 0}, "mean_difference": 1.47, "mean_absolute_difference_as_percent_of_the_mean_size": 2.4, "mean_absolute_difference_in_changes_between_members_as_percent_of_their_mean_size": 4.4}, "ωB97M-V in C-PCM against ωB97M-V": {"on_each_member's_sign": {"agree": 3, "disagree": 0}, "on_each_pair's_order": {"agree": 3, "disagree": 0}, "mean_difference": 1.03, "mean_absolute_difference_as_percent_of_the_mean_size": 6.5, "mean_absolute_difference_in_changes_between_members_as_percent_of_their_mean_size": 25.9}}}]}